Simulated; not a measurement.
{"formula": "Ba2ZnBiAs", "space_group": "P2_1/m", "property": "orbital make-up of the electronic states", "method": {"name": "r²SCAN+rVV10, with Löwdin's projections of the states", "program": "our DFT code", "known_error": "In our tests on 61 crystals, our DFT code and VASP agreed within 0.05 eV on a centre and 1 point on a share nine times in ten, but another choice of orbitals often changes a share by 10 to 60% of itself, and typically moves a centre by 0.1 eV, or by 0.3 for an early metal's d and 0.7 for a metal's p."}, "notes": ["Our DFT code projects the states on free atoms' orbitals, made orthogonal by Löwdin's method, and our own script averages over energy, so counts and shares are approximate.", "A shell's centre is the mean energy of the middle 80% of its filled states, over all its element's atoms, and its marks are the means around their 10% and 90% points. Its count includes its share of the bonds, so a formally empty shell has one too.", "In our tests against measurement (in arXiv:1505.05245 and arXiv:2007.11150), r²SCAN put the d states of Zn and Cd 1.6 to 3.2 eV too high.", "Energies are from the valence-band top, and states are counted down to −17 eV. A shell may have gaps between its marks, so its centre is a mean and needn't be a level. Weight in a distant band can pull a mark far out, and the centre too.", "The shares of the highest filled and the lowest empty state are means over any states that are degenerate with them. Those within 0.3 eV can differ, since a flatter band nearby can outweigh that state.", "The rest of the states lies in shells that aren't named, such as most elements' outer s, or in no orbital, as between the atoms. Most metals' empty p shells aren't projected on, so their neighbours' counts and shares take in part of that weight.", "The empty d shell of Ba is projected on for the shares, and not for the counts.", "The d shell of Ba is wide enough to take in part of the neighbours' states, so its weight in the filled states can be too high.", "These states are calculated without spin–orbit coupling, which would split Ba 5p and Bi 6p.", "The remaining notes are on the crystal's structure and ground state.", "Without spin–orbit coupling, the gap in r²SCAN+rVV10 of a compound of Pb, Bi or Po can be far wider than the real one, as it is in PbTe and Bi₂Te₃.", "With spin–orbit coupling a gap in r²SCAN+rVV10 is usually too narrow, so it needn't be nearer the real one than the gap without."], "values": {"filled_shells": {"Ba 5p": {"electrons_per_atom": 6.0, "centre_eV": -13.66, "lower_mark_eV": -13.9, "upper_mark_eV": -13.2}, "Zn 3d": {"electrons_per_atom": 10.0, "centre_eV": -7.36, "lower_mark_eV": -7.4, "upper_mark_eV": -7.3}, "Bi 6s": {"electrons_per_atom": 1.9, "centre_eV": -10.5, "lower_mark_eV": -10.7, "upper_mark_eV": -8.6}, "Bi 6p": {"electrons_per_atom": 4.7, "centre_eV": -1.74, "lower_mark_eV": -3.9, "upper_mark_eV": -0.8}, "As 4s": {"electrons_per_atom": 1.8, "centre_eV": -9.86, "lower_mark_eV": -11.6, "upper_mark_eV": -7.4}, "As 4p": {"electrons_per_atom": 4.9, "centre_eV": -1.6, "lower_mark_eV": -4.0, "upper_mark_eV": -0.8}}, "shares_within_0.3_eV_of_the_valence_band_top_percent": {"Bi 6p": 45, "As 4p": 40, "Ba 5d": 8, "Zn 3d": 2, "the rest": 5}, "shares_within_0.3_eV_of_the_conduction_band_bottom_percent": {"Ba 5d": 73, "As 4p": 4, "Bi 6p": 3, "the rest": 19}, "shares_of_the_highest_filled_state_percent": {"Bi 6p": 50, "As 4p": 42, "Ba 5d": 2, "Zn 3d": 2, "the rest": 4}, "shares_of_the_lowest_empty_state_percent": {"Ba 5d": 66, "Bi 6p": 6, "As 4p": 4, "Bi 6s": 3, "the rest": 20}}, "structure": {"cell": {"a": 7.86, "b": 4.691, "c": 10.046, "beta": 106.4}, "sites": [["Ba", "2e", 0.1993, 0.25, 0.3982], ["Ba", "2e", 0.2369, 0.25, 0.9682], ["Zn", "2e", 0.5179, 0.25, 0.7378], ["Bi", "2e", 0.6798, 0.25, 0.3036], ["As", "2e", 0.8286, 0.25, 0.8261]], "relaxed_in": "r²SCAN+rVV10", "starting_structure": "a calculated one from the Alexandria database"}, "ground_state": {"method": "r²SCAN+rVV10", "program": "our DFT code", "energy_above_hull_meV_per_atom": 26, "magnetic_order": "none"}, "notes_on_the_results": {"notes": ["The highest energy at which Ba 5p holds most of the states is −13.33 eV, and the next band begins 2.35 eV above that."]}, "run_times": {"this_property": ["Our DFT code, r²SCAN+rVV10 single point with density of states, 2 runs (10 atoms, 72 k-points, 576-point k-mesh for the density of states): 43 to 50 s each on 16 vCPUs (AMD EPYC).", "Of these, the runs added for the analysis of the shells (methods run: r²SCAN+rVV10) used 13 vCPU-minutes.", "Of these, the runs added for the analysis of the band edges (methods run: r²SCAN+rVV10) used 11 vCPU-minutes.", "A calculation may also rest on runs that weren't added for it."]}}